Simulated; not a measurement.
{"formula": "HgTeCl", "space_group": "C2/m", "property": "effective masses", "method": {"name": "r²SCAN+rVV10 without spin–orbit coupling or phonons, as the bare bands' conductivity masses, averaged over each edge's carriers at 300 K", "program": "The DFT code and BoltzTraP2 26.3.1", "known_error": "In our tests against HSE06 with spin–orbit coupling, r²SCAN's mean masses were 8% off for the electrons of 12 semiconductors and 13% off for the holes of nine, which were mostly too light."}, "notes": ["The layers lie in the bc plane.", "A carrier's mass is the harmonic mean over directions.", "The distance to the next band is the least at one k-point, among the states within 0.1 eV of the edge.", "Spin–orbit coupling on its heavy atoms can change the masses markedly.", "Coordinates of k are in the reciprocal axes of the conventional cell."], "caution": "The crystal's structure or ground state is in some doubt; see the notes after the results.", "values": {"electron_mass_mₑ": 0.21, "electron_masses_by_direction_mₑ": {"along b": 0.13, "at 9° from [101]": 0.28, "at 18° from [10−1]": 0.37}, "electron_mass_within_layers_mₑ": 0.19, "electron_density_of_states_mass_mₑ": 0.36, "effective_density_of_conduction_states_at_300_K_per_cm3": 5.5e+18, "conduction_bottom_at": "near k = (0.58, 0, 0.16)", "distance_to_the_next_conduction_band_eV": 0.98, "hole_mass_mₑ": 0.29, "hole_masses_by_direction_mₑ": {"along b": 0.11, "at 10° from the normal to the bc plane": 0.87, "at 10° from c": 4.6}, "hole_mass_within_layers_mₑ": 0.22, "hole_density_of_states_mass_mₑ": 0.78, "effective_density_of_valence_states_at_300_K_per_cm3": 1.7e+19, "valence_top_at": "zone-boundary point k = (1, 0, −0.5)", "distance_to_the_next_valence_band_eV": 0.88}, "structure": {"cell": {"a": 11.507, "b": 4.602, "c": 7.063, "beta": 95.31}, "sites": [["Hg", "4i", 0.0946, 0, 0.2868], ["Te", "4i", 0.3842, 0, 0.9228], ["Cl", "4i", 0.1415, 0, 0.6461]], "relaxed_in": "r²SCAN+rVV10", "starting_structure": "a calculated one from the Alexandria database"}, "ground_state": {"method": "r²SCAN+rVV10", "program": "dft", "energy_above_hull_meV_per_atom": 48, "magnetic_order": "none"}, "notes_on_the_results": {"notes": ["The remaining notes are on the crystal's structure and ground state.", "The crystal's relaxation began in space group P-1 with 6 atoms in the primitive cell, and ended within 0.03 Å of the higher symmetry of space group C2/m.", "At its size, the gap in r²SCAN+rVV10 is typically 20 to 40% too narrow, by our tests, and can be under half the real one."]}, "run_times": {"this_property": ["r²SCAN+rVV10 single point with band energies, 5 runs (6 atoms, 140 k-points): from 7 s (bands at 320 k-points) to 14 s (bands at 254 k-points) on 16 vCPUs, summing to 48 s.", "r²SCAN+rVV10 single point with band energies (6 atoms, 140 k-points, bands at 1 k-point): 18 s on 4 vCPUs (Intel Xeon).", "BoltzTraP2, band interpolation and Boltzmann transport (6 atoms, 2 bands, 648 irreducible k-points): 7 s on 4 vCPUs (AMD EPYC).", "Together these used 14 vCPU-minutes."]}}